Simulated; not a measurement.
{"formula": "Ca3Ni2O6", "space_group": "I4/mmm", "property": "electric field gradients and quadrupole couplings", "method": {"name": "r²SCAN+U (U = 2.4 eV on Ni)", "program": "our DFT code", "known_error": "In our tests on 74 crystals, none a known magnet or with a U, 83 quadrupole couplings lay typically 10% from the measured ones, but small ones can be far off, and in four salts with nearly degenerate d orbitals Fe's Mössbauer splittings were mostly 1.6 to 3 times too large."}, "notes": ["The gradients are for atoms at rest. Vzz is the tensor's principal value of largest size. A coupling is the size of eQVzz/h, for the isotope's tabulated quadrupole moment Q (Stone, IAEA, INDC(NDS)-0833, 2021). A site's number counts its element's sites in the structure's order.", "The gradient at Ni is less sure than the known error says. In our repeats of gradients over 0.3 × 10²¹ V/m² that passed our other checks, our DFT code's and VASP's sizes differed by over a quarter at 17 of 48 sites of Ni and 12 of 44 of Ir, against 4% of all others.", "The gradients are those of the magnetic state, whose order, uneven filling of the orbitals or slight distortion can give a site a gradient or an asymmetry that the structure's symmetry forbids. Where it makes a site's atoms differ, the largest is given. An NQR line leaves out the hyperfine field of that order, which would split it.", "The remaining notes are on the crystal's structure and ground state.", "r²SCAN+U can choose the wrong magnetic order, or give one to a crystal that really has none."], "caution": "Some of these results are doubtful; see the notes after them.", "values": {"sites": {"Ca1": {"Vzz_1e21_V_per_m2": -2.7, "asymmetry": 0.0, "isotope": "43Ca", "quadrupole_coupling_size_MHz": 2.66, "highest_NQR_line_MHz": 0.57}, "Ca2": {"Vzz_1e21_V_per_m2": -2.48, "asymmetry": 0.0, "isotope": "43Ca", "quadrupole_coupling_size_MHz": 2.45, "highest_NQR_line_MHz": 0.524}, "Ni": {"Vzz_1e21_V_per_m2": -0.94, "asymmetry": 0.0, "isotope": "61Ni", "quadrupole_coupling_size_MHz": 3.69, "highest_NQR_line_MHz": 1.85}, "O1": {"Vzz_1e21_V_per_m2": 7.55, "asymmetry": 0.0, "Vzz_axis": "along c (towards a neighbouring Ni)", "isotope": "17O", "quadrupole_coupling_size_MHz": 4.67, "highest_NQR_line_MHz": 1.4}, "O2": {"Vzz_1e21_V_per_m2": 13.5, "asymmetry": 0.52, "Vzz_axis": "at right angles to c (towards a neighbouring Ni)", "isotope": "17O", "quadrupole_coupling_size_MHz": 8.38, "highest_NQR_line_MHz": 2.4}}}, "structure": {"cell": {"a": 3.702, "c": 18.864}, "sites": [["Ca", "2a", 0, 0, 0], ["Ca", "4e", 0, 0, 0.1817], ["Ni", "4e", 0, 0, 0.4014], ["O", "4e", 0, 0, 0.3008], ["O", "8g", 0, 0.5, 0.0826]], "relaxed_in": "r²SCAN+U (U = 2.4 eV on Ni)", "starting_structure": "a guess, made by putting other elements into a known structure and scaling its cell"}, "ground_state": {"method": "r²SCAN+U", "program": "our DFT code", "energy_above_hull_meV_per_atom": 98, "magnetic_order": "antiferromagnetic"}, "notes_on_the_results": {"notes": ["By Löwdin's projections, O1's p orbital along the axis of Vzz holds 1.54 electrons, and the two across it 1.75 each on average; O2's p orbital along the axis of Vzz holds 1.48 electrons, and the two across it 1.78 each on average. These counts move charge from anions to cations, so they compare only between sites with like neighbours, and to about 0.03 electron. In our tests such counts followed large changes of a gradient, but not always those of about 10%.", "At Ca1, Ca2 and Ni, a coarser mesh of k-points may change the gradient by up to a quarter, or by 0.04 × 10²¹ V/m² where it is small.", "The remaining notes are on the crystal's structure and ground state.", "The crystal lies 98 meV per atom above another structure of this formula, one built by analogy in space group R-3c.", "The Ni ions lie on a symmetry axis and, by a rough count from the net moment, may have their d level partly filled, and no run started from a Jahn–Teller distortion that alternates from ion to ion. So r²SCAN+U could have missed a gap that needs such a distortion, or an order of the orbitals or charges.", "The electrons with a U may settle in several states, and this is the lowest that a search found in this cell.", "The crystal comes out as a metal with its U, which suits insulators: a U favours moments, and an order of charges or orbitals that would open a gap can be missed."]}, "run_times": {"this_property": ["Our DFT code, r²SCAN+U single point with electric field gradients, 2 runs (22 atoms, spin-polarised): 20 s (507 k-points) and 75 s (864 k-points) on 16 vCPUs (AMD EPYC).", "Our DFT code, r²SCAN+U single point (22 atoms, 392 k-points, spin-polarised): 47 s on 16 vCPUs (AMD EPYC).", "Together these used 38 vCPU-minutes."]}}